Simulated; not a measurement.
{"formula": "AgAuF6", "space_group": "P312", "property": "relaxed structure and formation energy", "method": {"name": "r²SCAN", "program": "our DFT code", "known_error": "On oxides and halides in our tests, it missed measured formation enthalpies by 0.07 eV per atom and volumes by 1% on average. Its competing phases and elements may have used any of our builds. Put on one zero, their energies agreed within 0.13 meV per atom in nine of ten, but about one magnetic run in fifty ended in another state."}, "notes": ["A learned potential took the relaxation's first steps, and DFT finished it. No distortion of lower symmetry was looked for, except any that an order of spins or orbitals brings, so the crystal may be unstable against one.", "The values with spin–orbit coupling rest on a further run, with no atom moved. All the others leave it out. In our tests on six compounds, our DFT code and VASP differed by 0.01 eV per atom on average in the coupling's effect on the formation energy.", "The hull is built from a list of measured and predicted phases of these elements, in the same method. Most of those were relaxed by a learned potential and then loosely by DFT, which in a few left the potential's cell as it was.", "In our tests the cohesive energies of 22 transition metals missed by 0.4 eV per atom on average, and a compound carries its elements' errors in proportion.", "The formation energy is relative to fcc Ag, fcc Au and F₂ molecules.", "r²SCAN puts Cu's and Ag's filled d levels too high, so such a compound's gap is typically 1 to 2 eV too narrow, and can close."], "values": {"formation_energy_eV_per_atom": -1.199, "energy_above_hull_meV_per_atom": 0, "cohesive_energy_eV_per_atom": 2.64, "band_gap_eV": 0.79, "gap_is_direct": false, "least_direct_gap_eV": 0.85, "density_g_per_cm3": 5.92, "volume_Å3_per_atom": 14.68, "magnetic_order": "none", "formation_energy_with_spin_orbit_eV_per_atom": -1.229, "band_gap_with_spin_orbit_eV": 0.76, "least_direct_gap_with_spin_orbit_eV": 0.82, "dimensions_of_bonding": 3, "is_polar": false, "nearest_neighbours_Å": {"Au–F": 1.95, "Ag–F": 2.27}, "neighbours": {"Ag": "6 F at 2.27 Å [AgF₆ octahedron, angles 85 to 99°]", "Au": "6 F at 1.95 Å [AuF₆ octahedron]", "F": "1 Au at 1.95 Å and 1 Ag at 2.27 Å (Au–F–Ag 137°)"}, "shortest_distances_of_other_pairs_Å": {"Ag–Au": 3.92}, "lowest_mixture_of_other_formulas": [{"formula": "AgAu2F8", "space_group": "P2_1/c", "share_of_atoms": 0.393, "formation_energy_eV_per_atom": -1.242, "structure_is_from": "the Materials Project"}, {"formula": "AgAuF7", "space_group": "Pnma", "share_of_atoms": 0.321, "formation_energy_eV_per_atom": -1.145, "structure_is_from": "the Materials Project"}, {"formula": "Ag3AuF12", "space_group": "P-1", "share_of_atoms": 0.286, "formation_energy_eV_per_atom": -1.192, "structure_is_by_analogy": true}], "energy_above_that_mixture_meV_per_atom": -2}, "structure": {"cell": {"a": 5.133, "c": 5.146}, "sites": [["Ag", "1a", 0, 0, 0], ["Au", "1d", "1/3", "2/3", 0.5], ["F", "6l", 0.0303, 0.3598, 0.2741]], "relaxed_in": "r²SCAN", "before_relaxation": {"source": "a calculated one from the Alexandria database", "space_group": "P312", "cell": {"a": 5.258, "c": 5.139}, "sites": [["Ag", "1a", 0, 0, 0], ["Au", "1d", "1/3", "2/3", 0.5], ["F", "6l", 0.0302, 0.3578, 0.2685]]}}, "notes_on_the_results": {"notes": ["Through its 6 F, Ag shares corners with 6 Au. Through its 6 F, Au shares corners with 6 Ag.", "Another structure of this formula, one from Alexandria in space group R-3, lies 2 meV per atom above the crystal, which counts as a tie, and its volume is about 8% larger.", "No moments survive from a start with parallel spins.", "The band gap is indirect, from a point near k = (0.02, −0.01, 0.19) to a point near k = (0.33, 0.33, 0.34). The least direct gap lies at a point near k = (0.33, 0.33, 0.27). Here k is in the reciprocal axes of the conventional cell."]}, "run_times": {"relaxation_and_ground_state": ["The learned potential PET-MAD, first guess at the structure, which DFT may not use (8 atoms): 13 s on 4 vCPUs (AMD EPYC).", "Our DFT code, r²SCAN single point, 4 runs (8 atoms): from 8 s (96 k-points, spin-polarised) to 14 s (448 k-points) on 4 vCPUs (AMD EPYC), summing to 43 s.", "Our DFT code, r²SCAN relaxation (8 atoms, 6×6×6 k-mesh, 6 steps): 15 s on 4 vCPUs (AMD EPYC).", "Our DFT code, r²SCAN single point with band energies, 3 runs (8 atoms, 6×6×6 k-mesh): from 13 s (bands at 38 k-points) to 20 s (bands at 140 k-points) on 4 vCPUs (AMD EPYC), summing to 48 s.", "Our DFT code, r²SCAN+SOC single point with band energies (8 atoms, 5×5×5 k-mesh, bands at 13 k-points): 21 s on 4 vCPUs (AMD EPYC).", "Together these used 9.3 vCPU-minutes."]}}